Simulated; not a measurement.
{"formula": "CrSbS2", "space_group": "R-3m", "property": "orbital make-up of the electronic states", "method": {"name": "r²SCAN, with Löwdin's projections of the states", "program": "our DFT code", "known_error": "In our tests on 61 crystals, our DFT code and VASP agreed within 0.05 eV on a centre and 1 point on a share nine times in ten, but another choice of orbitals often changes a share by 10 to 60% of itself, and typically moves a centre by 0.1 eV, or by 0.3 for an early metal's d and 0.7 for a metal's p."}, "notes": ["Our DFT code projects the states on free atoms' orbitals, made orthogonal by Löwdin's method, and our own script averages over energy, so counts and shares are approximate.", "A shell's centre is the mean energy of the middle 80% of its filled states, over all its element's atoms, and its marks are the means around their 10% and 90% points. Its count includes its share of the bonds, so a formally empty shell has one too.", "Energies are from the Fermi level, and states are counted down to −17 eV. A shell may have gaps between its marks, so its centre is a mean and needn't be a level. Weight in a distant band can pull a mark far out, and the centre too.", "Densities of states are of both spins, and are converged to about 5%, except beside narrow peaks and in dips. Those at the Fermi level are averaged over about 0.1 eV, so beside a steep edge they take in its tail.", "The rest of the states lies in shells that aren't named, such as most elements' outer s, or in no orbital, as between the atoms. Most metals' empty p shells aren't projected on, so their neighbours' counts and shares take in part of that weight.", "These states are calculated without spin–orbit coupling, which would split Sb 5p.", "The remaining notes are on the crystal's structure and ground state.", "Without a U, r²SCAN can turn an insulating sulfide or selenide with moments into a metal, as r²SCAN did GaV₄S₈ in our tests, though most such metals had no gap in HSE06 either.", "r²SCAN can give a metal moments that are too large, or that the real one lacks, and can choose the wrong order."], "structure": {"cell": {"a": 3.477, "c": 24.065}, "sites": [["Cr", "3a", 0, 0, 0], ["Sb", "3b", 0, 0, 0.5], ["S", "6c", 0, 0, 0.3871]], "relaxed_in": "r²SCAN", "starting_structure": "a calculated one from the Alexandria database"}, "values": {"filled_shells": {"Cr 3d": {"electrons_per_atom": 4.7, "centre_eV": -2.87, "lower_mark_eV": -6.3, "upper_mark_eV": -1.3}, "Sb 5s": {"electrons_per_atom": 1.9, "centre_eV": -8.9, "lower_mark_eV": -11.6, "upper_mark_eV": -2.9}, "Sb 5p": {"electrons_per_atom": 2.8, "centre_eV": -3.28, "lower_mark_eV": null, "upper_mark_eV": -0.7}, "S 3p": {"electrons_per_atom": 4.7, "centre_eV": -3.81, "lower_mark_eV": -6.0, "upper_mark_eV": -1.6}}, "states_at_the_fermi_level_per_eV_per_atom": 0.15, "mean_states_per_eV_per_atom_in_ranges_from_the_fermi_level": {"−1.5 to 0 eV": 0.41, "−0.3 to 0 eV": 0.15, "0 to 0.3 eV": 0.15, "0 to 1.5 eV": 0.41}, "shares_at_the_fermi_level_percent": {"Sb 5p": 72, "S 3p": 9, "Cr 3d": 7, "Sb 5s": 7, "the rest": 4}, "states_at_the_fermi_level_per_eV_per_atom_of_its_element": {"Cr 3d": 0.044, "Sb 5s": 0.042, "Sb 5p": 0.43, "S 3p": 0.027}}, "ground_state": {"method": "r²SCAN", "program": "our DFT code", "energy_above_hull_meV_per_atom": 45, "magnetic_order": "antiferromagnetic"}, "notes_on_the_results": {"notes": ["Part of Sb 5p lies far down, among the s bands, which pull its lower mark down to −8.4 eV, so that isn't given as a value.", "Within 1.5 eV of the Fermi level the density of states, per eV and atom and averaged over about 0.1 eV, is highest (0.95) at the upper end of that range. Within 1.5 eV of the Fermi level it is lowest (0.15) at the Fermi level."]}, "run_times": {"this_property": ["Our DFT code, r²SCAN single point with density of states (8 atoms, 12×12×12 k-mesh, 22×22×22 k-mesh for the density of states, spin-polarised): 85 s on 16 vCPUs (AMD EPYC)."]}}